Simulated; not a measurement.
{"reaction": "Pd(iPrCp)2 → Pd(iPrCp) + iPrCp", "what": "Loss of iPrCp from bis(isopropylcyclopentadienyl)palladium as a radical, in the gas", "ligands": {"iPrCp": "isopropylcyclopentadienyl"}, "about": "Each species is calculated as one uncharged molecule in vacuum, in its lowest form found, whatever its form in a real solid, liquid or vapour. Molecules are chosen to fill series, and some have never been made.", "series": ["Loss of iPrCp from M(iPrCp)2 as a radical, in the gas", "Loss of X from PdX2 as a radical, in the gas"], "method": {"program": "The DFT code, in Gaussian basis sets, with all electrons and scalar relativity (X2C).", "structures": "Shapes, conformers and spins were searched with the learned potential OrbMol-v2. The lowest few of each spin were then relaxed in PBE0-D3(BJ), which also gave the harmonic vibrations. That used x2c-TZVPPall on C and H, and the energies' basis on other atoms.", "energies": "Single points on those structures, each with a search for lower electronic states, in x2c-TZVPPall (quadruple zeta from K on) with added diffuse functions, and with no counterpoise correction. Open shells are unrestricted, and so is a singlet where that lowers it. Each species has the spin that is lowest in ωB97M-V, which is the main method. ωB97M(2) is a double hybrid. Its second-order term can fail badly for a partly filled d shell, above all in the first row.", "thermal_terms": "An ideal gas at 1 bar, of rigid rotors with PBE0-D3(BJ)'s unscaled harmonic vibrations. The entropy of modes under about 100 cm⁻¹ is damped by Grimme's formula. Only one conformer counts, so entropies and free energies of floppy molecules are rough. All the methods share these terms, and the spin–orbit shift.", "charges_and_bond_orders": "Intrinsic charges and spin populations come from the DFT code's own form of intrinsic atomic orbitals, and bond orders are Wiberg–Mayer indices in similar orbitals.", "spin_orbit_coupling": "Its shift is that of self-consistent two-component PBE0, in a triple-zeta basis with spin–orbit core potentials on heavy atoms. A light degenerate radical has its first-order lowering instead, and a free F, Cl or Br atom has its hydride's shift plus that lowering (an atom's from the DFT code's built-in PBE atom)."}, "check_against_measurements": "This reaction counts as unchecked, as the check had too few cases like it. On 30 measured transition metals' bond enthalpies (nearly all to F, Cl or methyl, and none of them to Zr or Hf), ωB97M-V is off by a mean of 18 kJ/mol (4.8%), and passes the marks that were set beforehand.", "check_of_the_search": "Of 139 random reactions that were searched again, with 2.5 times the effort and other random starts, 0 of 263 species and 2 of 32 saddles came out over 4 kJ/mol lower. The largest fall in a barrier was 41 kJ/mol (13%). The reaction enthalpies moved by a mean of 0.1 kJ/mol (0.04%). That leaves out 1 whose repeat hadn't ended.", "doubts": ["Some of these results are doubtful; see the notes after them."], "products_less_reactants": {"enthalpy_at_298_K_kJ_per_mol": {"ωB97M-V": 239.2, "PBE0-D3(BJ)": 248.1, "r²SCAN-D4": 262.2, "ωB97M(2)": 271.4}, "agreement": "The 4 values agree on its sign. They span 32 kJ/mol, or 13% of ωB97M-V's.", "its_parts_kJ_per_mol": {"ωB97M-V electronic energy": 250.9, "spin–orbit shift": -0.4, "PBE0-D3(BJ) zero-point energy": -11.9, "heating to 298 K": 0.5}, "PBE0-D3(BJ)_entropy_at_298_K_J_per_mol_K": 216, "ωB97M-V_Gibbs_energy_at_1_bar_kJ_per_mol": {"298 K": 175, "500 K": 129, "700 K": 84}, "D3(BJ)_dispersion's_part_of_PBE0's_value_kJ_per_mol": 26.8}, "the_broken_bond_in_PBE0-D3(BJ)": {"ligand": "iPrCp", "binds": "by 5 of its 5 possible donor atoms", "distances_Å": {"Pd–C": [2.348, 2.359, 2.363, 2.367, 2.377]}, "sum_of_those_bonds'_orders": 0.89, "ligand's_intrinsic_charge_e": -0.41, "ligand's_Bader_charge_e": -0.25, "electronic_energy_to_part_the_unrelaxed_fragments_kJ_per_mol": 289, "their_relaxation_afterwards_kJ_per_mol": {"the rest": -7, "the ligand": -21}}, "ceilings_on_the_rate": {"method": "A rough ceiling, as no path was searched: the equilibrium constant, times the rate at which the two products would rejoin if every collision of hard spheres 5 Å across did so, and at most kT/h. A barrier to rejoining, a change of spin or the need to line up makes the real rate lower, perhaps by powers of ten. It's the forward rate alone, in the high-pressure limit, so a small molecule at a reactor's pressure can be far slower, and a surface far faster. The rates aren't checked against measurements, and an error of 10 kJ/mol changes one 8-fold at 300 °C. The methods share their entropies, whose error can be tenfold too, and isn't in the spread.", "200 °C": {"log10_of_the_rate_per_s": {"ωB97M-V": -5.3, "PBE0-D3(BJ)": -6.3, "r²SCAN-D4": -7.8, "ωB97M(2)": -8.9}, "spread_across_methods_in_powers_of_ten": 3.6, "in_ωB97M-V": {"set_by": "the products' parting", "ΔH_kJ_per_mol": 238, "log10_of_the_prefactor_of_exp(−ΔH/RT)_per_s": 20.9}}, "300 °C": {"log10_of_the_rate_per_s": {"ωB97M-V": -0.7, "PBE0-D3(BJ)": -1.5, "r²SCAN-D4": -2.8, "ωB97M(2)": -3.6}, "spread_across_methods_in_powers_of_ten": 2.9, "in_ωB97M-V": {"set_by": "the products' parting", "ΔH_kJ_per_mol": 237, "log10_of_the_prefactor_of_exp(−ΔH/RT)_per_s": 20.9}}, "400 °C": {"log10_of_the_rate_per_s": {"ωB97M-V": 2.6, "PBE0-D3(BJ)": 1.9, "r²SCAN-D4": 0.8, "ωB97M(2)": 0.1}, "spread_across_methods_in_powers_of_ten": 2.5, "in_ωB97M-V": {"set_by": "the products' parting", "ΔH_kJ_per_mol": 235, "log10_of_the_prefactor_of_exp(−ΔH/RT)_per_s": 20.8}}}, "species": [{"species": "Pd(iPrCp)2", "name": "bis(isopropylcyclopentadienyl)palladium", "formula": "C16H22Pd", "spin": "triplet", "⟨S²⟩_in_ωB97M-V": 2.009, "spins_tried": ["singlet", "triplet"], "electronic_energies_of_other_low_spins_over_this_one_kJ_per_mol": {"singlet": {"ωB97M-V": 2.9, "PBE0-D3(BJ)": 0.3, "r²SCAN-D4": 0.2, "ωB97M(2)": -13.9}}, "starts_relaxed": {"by the learned potential": 86, "by DFT, until clearly higher": 4}, "in_PBE0-D3(BJ)": {"bonds_to_the_centre": [{"ligand": "iPrCp", "count": 2, "binds": "by 5 of its 5 possible donor atoms", "distances_Å": {"Pd–C": [2.348, 2.359, 2.363, 2.367, 2.377]}, "sum_of_those_bonds'_orders": 0.89, "ligand's_intrinsic_charge_e": -0.41}], "angles_degrees": {"iPrCp–Pd–iPrCp": [179]}, "centre's_charge_e": {"intrinsic": 0.82, "Bader": 0.5}, "centre's_intrinsic_spin_population": 0.92, "dipole_moment_D": 0.4, "highest_filled_level_eV": -4.51, "orbital_gap_eV": 2.79, "zero_point_energy_kJ_per_mol": 878.1, "entropy_at_298_K_J_per_mol_K": 585, "strongest_harmonic_infrared_bands_[cm⁻¹,km/mol]": [[767, 88], [777, 60], [3046, 82], [3123, 132], [3128, 80]], "atoms_Å": "Pd 0.000 0.000 0.000; C 0.664 -2.183 -0.617; C 0.320 -2.208 0.764; C -0.764 -3.025 1.406; C -1.873 -3.384 0.426; C -1.345 -2.342 2.637; C 1.255 -1.370 1.435; C 2.160 -0.842 0.481; C 1.793 -1.345 -0.790; H 0.157 -2.718 -1.404; H -0.300 -3.964 1.738; H -2.357 -2.479 0.052; H -2.630 -3.998 0.917; H -1.496 -3.945 -0.430; H -0.582 -2.133 3.387; H -1.811 -1.394 2.358; H -2.104 -2.974 3.102; H 1.282 -1.175 2.495; H 2.981 -0.174 0.688; H 2.283 -1.126 -1.726; C -0.494 2.033 -1.070; C -1.564 1.137 -1.351; C -1.989 0.652 -2.707; C -0.814 0.533 -3.668; C -2.751 -0.664 -2.636; C -2.199 0.855 -0.108; C -1.531 1.569 0.917; C -0.474 2.297 0.322; H 0.187 2.450 -1.795; H -2.674 1.409 -3.115; H -0.093 -0.200 -3.295; H -1.157 0.208 -4.652; H -0.293 1.482 -3.795; H -3.642 -0.588 -2.011; H -2.114 -1.450 -2.224; H -3.072 -0.972 -3.633; H -3.053 0.211 0.034; H -1.781 1.553 1.967; H 0.225 2.938 0.835"}}, {"species": "Pd(iPrCp)", "name": "(isopropylcyclopentadienyl)palladium", "formula": "C8H11Pd", "spin": "doublet", "⟨S²⟩_in_ωB97M-V": 0.755, "spins_tried": ["doublet", "quartet"], "starts_relaxed": {"by the learned potential": 38, "by DFT, until clearly higher": 3}, "in_PBE0-D3(BJ)": {"bonds_to_the_centre": [{"ligand": "iPrCp", "count": 1, "binds": "by 5 of its 5 possible donor atoms", "distances_Å": {"Pd–C": [2.211, 2.285, 2.331, 2.589, 2.606]}, "sum_of_those_bonds'_orders": 1.03, "ligand's_intrinsic_charge_e": -0.44}], "centre's_charge_e": {"intrinsic": 0.44, "Bader": 0.25}, "centre's_intrinsic_spin_population": 0.5, "dipole_moment_D": 1.36, "highest_filled_level_eV": -5.02, "orbital_gap_eV": 2.62, "zero_point_energy_kJ_per_mol": 435.2, "entropy_at_298_K_J_per_mol_K": 424, "strongest_harmonic_infrared_bands_[cm⁻¹,km/mol]": [[770, 63], [3032, 22], [3104, 29], [3117, 38], [3128, 48]], "atoms_Å": "Pd 0.000 0.000 0.000; C -0.934 -0.010 2.005; C 0.386 -0.488 2.246; C 0.784 -1.859 2.704; C -0.375 -2.843 2.687; C 1.958 -2.400 1.895; C 1.279 0.650 2.176; C 0.548 1.763 1.815; C -0.825 1.359 1.642; H -1.848 -0.571 2.110; H 1.123 -1.758 3.745; H -0.767 -2.958 1.673; H -1.193 -2.514 3.330; H -0.048 -3.824 3.035; H 2.808 -1.716 1.908; H 2.291 -3.363 2.288; H 1.659 -2.542 0.852; H 2.345 0.614 2.345; H 0.932 2.758 1.647; H -1.651 2.021 1.427"}}, {"species": "iPrCp", "name": "isopropylcyclopentadienyl radical", "formula": "C8H11", "smiles": "CC(C)C1=CC=C[CH]1", "spin": "doublet", "⟨S²⟩_in_ωB97M-V": 0.766}], "notes_on_the_results": {"doubts": ["The methods disagree on the spin of Pd(iPrCp)2: the singlet is lower in ωB97M(2). Every value is for the triplet."]}, "run_times": ["search over shapes, conformers and spins, with the learned potential OrbMol-v2, 3 runs (19 to 39 atoms): 40 to 1,089 s each on 4 vCPUs (AMD EPYC).", "PBE0-D3(BJ) relaxations and vibrations, in the DFT code (39 atoms): 2,580 s on 16 vCPUs (AMD EPYC).", "single points in four functionals, with PBE0's charges and bond orders, in the DFT code, 2 runs (39 atoms): 421 to 1,242 s each on 16 vCPUs (AMD EPYC).", "PBE0-D3(BJ) relaxations and vibrations, in the DFT code, 2 runs (19 to 20 atoms): 66 to 1,300 s each on 8 vCPUs (AMD EPYC).", "single points in four functionals, with PBE0's charges and bond orders, in the DFT code, 2 runs (19 to 20 atoms): 61 to 561 s each on 8 vCPUs (AMD EPYC).", "PBE0 single points without and with spin–orbit coupling, in the DFT code (39 atoms): 597 s on 16 vCPUs (AMD EPYC).", "PBE0 single points without and with spin–orbit coupling, in the DFT code (20 atoms): 194 s on 8 vCPUs (AMD EPYC).", "PBE0 single points without and with spin–orbit coupling, in the DFT code (19 atoms): 45 s on 4 vCPUs (AMD EPYC).", "PBE0-D3(BJ) single points of the two unrelaxed fragments, in the DFT code (20 atoms): 28 s on 16 vCPUs (Intel Xeon)."]}